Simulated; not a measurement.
{"formula": "BaSrMgBi2", "space_group": "Cmc2_1", "property": "orbital make-up of the electronic states", "method": {"name": "r²SCAN+rVV10, with Löwdin's projections of the states", "program": "our DFT code", "known_error": "In our tests on 61 crystals, our DFT code and VASP agreed within 0.05 eV on a centre and 1 point on a share nine times in ten, but another choice of orbitals often changes a share by 10 to 60% of itself, and typically moves a centre by 0.1 eV, or by 0.3 for an early metal's d and 0.7 for a metal's p."}, "notes": ["Our DFT code projects the states on free atoms' orbitals, made orthogonal by Löwdin's method, and our own script averages over energy, so counts and shares are approximate.", "A shell's centre is the mean energy of the middle 80% of its filled states, over all its element's atoms, and its marks are the means around their 10% and 90% points. Its count includes its share of the bonds, so a formally empty shell has one too.", "Energies are from the valence-band top, and states are counted down to −17 eV. A shell may have gaps between its marks, so its centre is a mean and needn't be a level. Weight in a distant band can pull a mark far out, and the centre too.", "The shares of the highest filled and the lowest empty state are means over any states that are degenerate with them. Those within 0.3 eV can differ, since a flatter band nearby can outweigh that state.", "The rest of the states lies in shells that aren't named, such as most elements' outer s, or in no orbital, as between the atoms. Most metals' empty p shells aren't projected on, so their neighbours' counts and shares take in part of that weight.", "The empty d shells of Ba and Sr are projected on for the shares, and not for the counts.", "The d shells of Ba and Sr are wide enough to take in part of the neighbours' states, so their weight in the filled states can be too high.", "These states are calculated without spin–orbit coupling, which would split Ba 5p and Bi 6p, and could mix or swap the make-up of the band edges.", "The remaining notes are on the crystal's structure and ground state.", "The ground state's two gaps alone don't show whether spin–orbit coupling has inverted the bands.", "Without spin–orbit coupling, the gap in r²SCAN+rVV10 of a compound of Pb, Bi or Po can be far wider than the real one, as it is in PbTe and Bi₂Te₃.", "With spin–orbit coupling a gap in r²SCAN+rVV10 is usually too narrow, unless the bands are inverted, so it needn't be nearer the real one than the gap without."], "values": {"filled_shells": {"Ba 5p": {"electrons_per_atom": 6.0, "centre_eV": -13.94, "lower_mark_eV": -14.0, "upper_mark_eV": -13.8}, "Bi 6s": {"electrons_per_atom": 1.8, "centre_eV": -10.17, "lower_mark_eV": -10.4, "upper_mark_eV": -9.5}, "Bi 6p": {"electrons_per_atom": 4.9, "centre_eV": -1.58, "lower_mark_eV": -3.1, "upper_mark_eV": -0.8}}, "shares_within_0.3_eV_of_the_valence_band_top_percent": {"Bi 6p": 83, "Sr 4d": 7, "Ba 5d": 6, "the rest": 4}, "shares_within_0.3_eV_of_the_conduction_band_bottom_percent": {"Ba 5d": 45, "Sr 4d": 31, "Bi 6p": 6, "Bi 6s": 1, "the rest": 17}, "shares_of_the_highest_filled_state_percent": {"Bi 6p": 86, "Sr 4d": 7, "Ba 5d": 2, "the rest": 4}, "shares_of_the_lowest_empty_state_percent": {"Ba 5d": 46, "Sr 4d": 33, "Bi 6p": 3, "Bi 6s": 1, "the rest": 17}}, "structure": {"cell": {"a": 4.951, "b": 18.918, "c": 7.881}, "sites": [["Ba", "4a", 0, 0.201, 0], ["Sr", "4a", 0, 0.0228, 0.3029], ["Mg", "4a", 0, 0.4067, 0.1404], ["Bi", "4a", 0, 0.1667, 0.5471], ["Bi", "4a", 0, 0.4382, 0.5183]], "relaxed_in": "r²SCAN+rVV10", "starting_structure": "a guess, made by putting other elements into another crystal's structure, and relaxing or resizing it with learned potentials"}, "ground_state": {"method": "r²SCAN+rVV10", "program": "our DFT code", "energy_above_hull_meV_per_atom": 0, "magnetic_order": "none"}, "notes_on_the_results": {"notes": ["The highest energy at which Ba 5p holds most of the states is −13.82 eV, and the next band begins 3.10 eV above that."]}, "run_times": {"this_property": ["Our DFT code, r²SCAN+rVV10 single point with density of states, 2 runs (10 atoms, 144 k-points, 1,008-point k-mesh for the density of states): 81 to 89 s each on 16 vCPUs (AMD EPYC).", "Of these, the runs added for the analysis of the shells (methods run: r²SCAN+rVV10) used 24 vCPU-minutes.", "Of these, the runs added for the analysis of the band edges (methods run: r²SCAN+rVV10) used 22 vCPU-minutes.", "A calculation may also rest on runs that weren't added for it."]}}